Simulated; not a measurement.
{"formula": "Na2Ni3O7", "space_group": "P-1", "property": "electric field gradients and quadrupole couplings", "method": {"name": "r²SCAN+U (U = 2.4 eV on Ni)", "program": "our DFT code", "known_error": "In our tests on 74 crystals, none a known magnet or with a U, 83 quadrupole couplings lay typically 10% from the measured ones, but small ones can be far off, and in four salts with nearly degenerate d orbitals Fe's Mössbauer splittings were mostly 1.6 to 3 times too large."}, "notes": ["The gradients are for atoms at rest. Vzz is the tensor's principal value of largest size. A coupling is the size of eQVzz/h, for the isotope's tabulated quadrupole moment Q (Stone, IAEA, INDC(NDS)-0833, 2021). A site's number counts its element's sites in the structure's order.", "The remaining notes are on the crystal's structure and ground state.", "In a compound of low-spin Fe, Co or Ni without moments, the gap in r²SCAN+U can be too wide as well as too narrow."], "caution": "Some of these results are doubtful; see the notes after them.", "structure": {"cell": {"a": 6.346, "b": 6.903, "c": 7.343, "alpha": 110.79, "beta": 101.09, "gamma": 112.36}, "sites": [["Na", "2i", 0.1769, 0.1851, 0.3836], ["Na", "2i", 0.245, 0.3012, -0.0258], ["Ni", "2i", 0.1414, 0.6425, 0.4245], ["Ni", "2i", 0.2838, 0.7836, 0.8584], ["Ni", "2i", 0.4292, 0.9235, 0.2827], ["O", "2i", 0.0457, 0.3596, 0.1972], ["O", "2i", 0.1134, 0.7976, 0.2732], ["O", "2i", 0.1901, 0.5145, 0.6122], ["O", "2i", 0.236, 0.9163, 0.6788], ["O", "2i", 0.3692, 0.6778, 0.0404], ["O", "2i", 0.377, 0.0551, 0.1079], ["O", "2i", 0.4699, 0.7944, 0.4612]], "relaxed_in": "r²SCAN+U (U = 2.4 eV on Ni)", "starting_structure": "a guess, made by putting other elements into another crystal's structure, and relaxing or resizing it with learned potentials"}, "values": {"sites": {"Na1": {"Vzz_1e21_V_per_m2": -1.88, "asymmetry": 0.59, "Vzz_axis": "at 32° to its shortest bond (to O)", "isotope": "23Na", "quadrupole_coupling_size_MHz": 4.74, "highest_NQR_line_MHz": 2.5}, "Na2": {"Vzz_1e21_V_per_m2": -1.68, "asymmetry": 0.35, "Vzz_axis": "at 62° to its shortest bond (to O)", "isotope": "23Na", "quadrupole_coupling_size_MHz": 4.22, "highest_NQR_line_MHz": 2.15}, "Ni1": {"Vzz_1e21_V_per_m2": 2.94, "asymmetry": 0.88, "isotope": "61Ni", "quadrupole_coupling_size_MHz": 11.5, "highest_NQR_line_MHz": 6.46}, "Ni2": {"Vzz_1e21_V_per_m2": 3.51, "asymmetry": 0.99, "isotope": "61Ni", "quadrupole_coupling_size_MHz": 13.8, "highest_NQR_line_MHz": 7.93}, "Ni3": {"Vzz_1e21_V_per_m2": 3.13, "asymmetry": 0.85, "isotope": "61Ni", "quadrupole_coupling_size_MHz": 12.3, "highest_NQR_line_MHz": 6.83}, "O1": {"Vzz_1e21_V_per_m2": -17.5, "asymmetry": 0.29, "isotope": "17O", "quadrupole_coupling_size_MHz": 10.8, "highest_NQR_line_MHz": 3.2}, "O2": {"Vzz_1e21_V_per_m2": -17.5, "asymmetry": 0.26, "isotope": "17O", "quadrupole_coupling_size_MHz": 10.8, "highest_NQR_line_MHz": 3.2}, "O3": {"Vzz_1e21_V_per_m2": -4.61, "asymmetry": 0.23, "isotope": "17O", "quadrupole_coupling_size_MHz": 2.85, "highest_NQR_line_MHz": 0.847}, "O4": {"Vzz_1e21_V_per_m2": -3.5, "asymmetry": 0.06, "isotope": "17O", "quadrupole_coupling_size_MHz": 2.17, "highest_NQR_line_MHz": 0.65}, "O5": {"Vzz_1e21_V_per_m2": -17.4, "asymmetry": 0.3, "isotope": "17O", "quadrupole_coupling_size_MHz": 10.8, "highest_NQR_line_MHz": 3.18}, "O6": {"Vzz_1e21_V_per_m2": -3.9, "asymmetry": 0.24, "isotope": "17O", "quadrupole_coupling_size_MHz": 2.42, "highest_NQR_line_MHz": 0.717}, "O7": {"Vzz_1e21_V_per_m2": -4.66, "asymmetry": 0.32, "isotope": "17O", "quadrupole_coupling_size_MHz": 2.89, "highest_NQR_line_MHz": 0.85}}}, "ground_state": {"method": "r²SCAN+U", "program": "our DFT code", "energy_above_hull_meV_per_atom": 51, "magnetic_order": "none"}, "notes_on_the_results": {"notes": ["The gradient at Ni1, Ni2 and Ni3 is less sure than the known error says. In our repeats of gradients over 0.3 × 10²¹ V/m² that passed our other checks, our DFT code's and VASP's sizes differed by over a quarter at 17 of 48 sites of Ni and 12 of 44 of Ir, against 4% of all others.", "Where the asymmetry is near 1, Vzz's sign and axis say little.", "The remaining notes are on the crystal's structure and ground state.", "The crystal's relaxation moved far from the starting structure."]}, "run_times": {"this_property": ["Our DFT code, r²SCAN+U single point with electric field gradients (24 atoms, 150 k-points): 43 s on 16 vCPUs (Intel Xeon)."]}}